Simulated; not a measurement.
{"material": "amorphous Sb₃₄Ge₃₁Te₃₅", "nominal_atomic_percent": {"Ge": 31.0, "Sb": 34.0, "Te": 35.0}, "how_its_cells_were_made": "A learned potential (a NEP) cooled 6 melts of about 100 atoms (starting temperature 1200 K) at 0.7 K/ps, under 0.3 GPa, and another, PET-MAD, annealed them. VASP, in r²SCAN+rVV10 without spin, then relaxed each glass's atoms and volume at 0 K. The melts were cooled under a load, which was chosen to bring six trial glasses near their measured densities. So fast a quench leaves more disorder than a real glass has, and the composition may really crystallise or unmix.", "cell": "Number 6 of 6. One cell's values scatter about the glass's.", "atoms_in_the_cell": {"Ge": 31, "Sb": 34, "Te": 35}, "structure": {"method": "A learned potential's quench, last relaxed in r²SCAN+rVV10 by our DFT code.", "cubic_cell_side_angstrom": 14.548, "positions_angstrom": {"Ge": [[5.43, 11.29, 4.85], [13.95, 9.08, 3.92], [9.97, 7.79, 4.94], [11.03, 12.51, 0.43], [0.46, 8.09, 10.72], [8.93, 13.77, 14.19], [12.42, 4.29, 11.46], [2.78, 7.08, 14.31], [6.1, 5.95, 5.7], [10.73, 13.83, 6.73], [7.45, 9.41, 7.33], [7.87, 2.82, 7.08], [3.7, 7.07, 8.49], [1.66, 6.52, 12.18], [9.89, 0.9, 12.49], [8.54, 0.66, 1.63], [6.39, 9.33, 3.65], [2.89, 11.85, 10.01], [10.83, 10.04, 0.02], [7.54, 7.98, 5.36], [6.11, 11.05, 11.51], [6.23, 0.3, 11.6], [10.1, 5.33, 5.07], [2.77, 1.01, 10.16], [5.05, 8.26, 14.33], [8.74, 8.65, 0.3], [1.99, 11.68, 7.62], [14.1, 11.2, 8.18], [9.44, 1.93, 8.76], [7.57, 9.22, 12.66], [3.21, 3.7, 6.09]], "Sb": [[11.87, 2.87, 8.15], [8.63, 3.14, 4.52], [6.32, 4.54, 3.45], [14.28, 0.42, 5.36], [5.4, 13.19, 2.99], [2.72, 12.5, 13.94], [12.38, 4.72, 3.86], [13.01, 8.6, 13.84], [1.36, 2.66, 13.99], [11.45, 8.37, 11.43], [11.65, 6.39, 1.58], [11.67, 8.18, 7.02], [0.18, 11.49, 0.38], [10.39, 2.62, 1.75], [8.5, 4.13, 0.08], [7.67, 7.1, 10.97], [6.58, 4.88, 8.11], [7.8, 14.46, 4.16], [3.17, 10.17, 5.73], [3.28, 5.24, 10.47], [2.91, 14.22, 4.12], [1.74, 4.99, 2.89], [0.96, 4.68, 8.79], [9.25, 13.85, 9.0], [11.39, 8.91, 2.89], [11.51, 1.64, 5.55], [3.46, 6.43, 5.8], [4.44, 2.88, 8.34], [1.57, 11.57, 3.74], [9.38, 12.13, 5.0], [7.06, 11.98, 6.83], [14.35, 14.07, 1.82], [8.73, 6.41, 1.9], [13.2, 13.58, 13.7]], "Te": [[1.48, 8.5, 8.37], [4.24, 2.01, 12.19], [12.79, 10.65, 5.86], [6.52, 2.17, 0.81], [0.34, 2.41, 10.28], [11.79, 2.2, 13.78], [6.08, 0.94, 7.04], [10.16, 6.02, 12.31], [2.59, 14.19, 6.97], [2.63, 0.4, 0.9], [11.61, 13.29, 2.84], [5.91, 6.01, 12.95], [5.6, 8.92, 9.16], [9.79, 10.72, 12.06], [0.61, 3.06, 5.93], [13.27, 6.37, 9.72], [5.11, 13.23, 9.71], [5.02, 7.46, 2.41], [13.25, 13.75, 7.81], [6.35, 12.97, 13.65], [11.44, 14.22, 10.78], [3.39, 4.5, 0.49], [0.98, 7.45, 1.68], [4.22, 2.62, 3.91], [7.88, 10.58, 1.93], [3.43, 10.82, 1.72], [1.17, 13.51, 11.15], [14.19, 5.22, 13.29], [14.06, 6.65, 5.15], [14.12, 10.35, 11.75], [8.59, 2.79, 11.12], [9.64, 9.29, 8.72], [3.57, 10.08, 11.92], [14.49, 2.98, 1.93], [10.33, 5.27, 7.71]]}}, "density": {"method": "The volume that VASP's r²SCAN+rVV10 gave after the learned potential's quench.", "known_error": "It was about 4% under the measured density in 32 chalcogenide glasses and films.", "g_per_cm3": 5.86}, "thermal_conductivity": {"method": "Calculated by the harmonic theory of Allen and Feldman, in r²SCAN+rVV10 without spin, by our plane-wave PAW DFT code. That relaxed the cell's atoms again at its volume, to 0.003 eV/Å, and found its force constants by perturbation theory, at 300 eV and Γ. They were interpolated to 4×4×4 wavevectors. The long-ranged forces of the Born charges are left out in this cell, where the filled and empty levels at that k-point, which may be a defect's, lie within 0.5 eV, and the levels there are smeared by 0.05 eV. A mode's diffusivity sums its couplings to the others by the heat flux, and we gave that sum's delta function a Gaussian's standard deviation of 0.32 meV, which is four spacings of the lower half of the modes. The modes have Bose–Einstein statistics, and the structure is frozen at every temperature. Anharmonicity, the long free paths of sound waves, any electrons' heat and a film's interfaces are left out.", "known_error": "It usually reads low, and it failed its check on changes. For about 35 chalcogenide glasses and films at room temperature, it gave a median of about 0.75 of the measured value, and 0.6 to 1.15 for eight in ten. Most bulk selenides read about 0.7, as did Ge₂Sb₂Te₅, the best-measured film, while one laboratory's films and two Te-rich glasses mostly read high. It followed the changes among bulk Ge–Ga–Se glasses, but among like tellurides it did worse than assuming none. Other temperatures are unchecked, and many such glasses soften or crystallise below 600 K.", "at_300_k_w_per_m_k": 0.164, "along_x_y_and_z_at_300_k_w_per_m_k": [0.173, 0.149, 0.169], "by_temperature_w_per_m_k": {"100 K": 0.153, "150 K": 0.16, "200 K": 0.162, "250 K": 0.163, "300 K": 0.164, "400 K": 0.165, "500 K": 0.165, "600 K": 0.165}}, "run_times": ["r²SCAN+rVV10 relaxation, perturbation theory and Allen–Feldman sums in our DFT code (100 atoms): 1,060 s on 16 vCPUs (AMD EPYC)."]}